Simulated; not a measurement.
{"formula": "YIr5Si2", "space_group": "Immm", "property": "relaxed structure and formation energy", "method": {"name": "r²SCAN", "program": "our DFT code", "known_error": "On alloys and other crystals with few anions or none in our tests, it missed measured formation enthalpies by 0.05 eV per atom and volumes by 1.5% on average. Its competing phases and elements may have used any of our builds. Put on one zero, their energies agreed within 0.13 meV per atom in nine of ten, but about one magnetic run in fifty ended in another state."}, "notes": ["A learned potential took the relaxation's first steps, and DFT finished it. No distortion of lower symmetry was looked for, except any that an order of spins or orbitals brings, so the crystal may be unstable against one.", "The values with spin–orbit coupling rest on a further run, with no atom moved. All the others leave it out. In our tests on six compounds, our DFT code and VASP differed by 0.01 eV per atom on average in the coupling's effect on the formation energy.", "The hull is built from a list of measured and predicted phases of these elements, in the same method. Most of those were relaxed by a learned potential and then loosely by DFT, which in a few left the potential's cell as it was.", "In our tests the cohesive energies of 22 transition metals missed by 0.4 eV per atom on average, and a compound carries its elements' errors in proportion.", "The states at the Fermi level are averaged over about 0.1 eV.", "A label such as Ir1 counts that element's sites, in the structure's order.", "The formation energy is relative to hcp Y (ferromagnetic in r²SCAN, unlike the real metal; the moments lower that metal by about 40 meV per Y atom), fcc Ir and diamond Si.", "Our list of phases has no other structure of this formula, so none was compared."], "values": {"formation_energy_eV_per_atom": -0.745, "energy_above_hull_meV_per_atom": 89, "cohesive_energy_eV_per_atom": 6.88, "band_gap_eV": 0.0, "states_at_fermi_level_per_eV_per_atom": 0.7, "unenhanced_sommerfeld_coefficient_mJ_per_K2_per_mol_of_atoms": 1.65, "density_g_per_cm3": 14.59, "volume_Å3_per_atom": 15.74, "magnetic_order": "none", "formation_energy_with_spin_orbit_eV_per_atom": -0.732, "band_gap_with_spin_orbit_eV": 0.0, "states_at_fermi_level_with_spin_orbit_per_eV_per_atom": 0.71, "dimensions_of_bonding": 3, "is_polar": false, "nearest_neighbours_Å": {"Ir–Si": 2.31, "Y–Si": 3.11}, "neighbours": {"Y": "4 Si at 3.11 Å and 10 Ir (8 at 3.13 and 2 at 3.42 Å)", "Ir1": "2 Si at 2.34 Å (180° apart), 8 Ir at 2.74 Å and 2 Y at 3.42 Å", "Ir2": "3 Si (1 at 2.31 and 2 at 2.55 Å), 6 Ir (3 at 2.74, 1 at 2.76 and 2 at 2.88 Å) and 2 Y at 3.13 Å", "Si": "7 Ir (2 at 2.31, 1 at 2.34 and 4 at 2.55 Å) and 2 Y at 3.11 Å"}, "shortest_distances_of_other_pairs_Å": {"Y–Y": 3.85, "Si–Si": 3.85}, "lowest_mixture_of_other_formulas": [{"formula": "Y5Ir19Si12", "space_group": "P-62m", "share_of_atoms": 0.75, "formation_energy_eV_per_atom": -1.039, "structure_is_by_analogy": true}, {"formula": "Ir", "share_of_atoms": 0.188}, {"formula": "YIr2", "space_group": "Fd-3m", "share_of_atoms": 0.062, "formation_energy_eV_per_atom": -0.872, "structure_is_from": "the Materials Project"}], "energy_above_that_mixture_meV_per_atom": 89}, "structure": {"cell": {"a": 3.853, "b": 6.832, "c": 9.565}, "sites": [["Y", "2a", 0, 0, 0], ["Ir", "2d", 0.5, 0, 0.5], ["Ir", "8l", 0, 0.2007, 0.356], ["Si", "4j", 0.5, 0, 0.2553]], "relaxed_in": "r²SCAN", "before_relaxation": {"source": "a calculated one from the Alexandria database", "space_group": "Immm", "cell": {"a": 3.875, "b": 6.891, "c": 9.621}, "sites": [["Y", "2a", 0, 0, 0], ["Ir", "2d", 0.5, 0, 0.5], ["Ir", "8l", 0, 0.2009, 0.3566], ["Si", "4j", 0.5, 0, 0.2545]]}}, "notes_on_the_results": {"notes": ["No lower state came from starting with parallel or opposed spins."]}, "run_times": {"relaxation_and_ground_state": ["The learned potential PET-MAD, first guess at the structure, which DFT may not use (8 atoms): 17 s on 4 vCPUs (AMD EPYC).", "Our DFT code, r²SCAN single point, 10 runs (8 atoms): from 11 s (288 k-points, light settings) to 35 s (288 k-points, spin-polarised, light settings) on 4 vCPUs (Intel Xeon), summing to 4.0 min.", "Our DFT code, r²SCAN single point (16 atoms, 144 k-points, spin-polarised, light settings): 9 s on 16 vCPUs (AMD EPYC).", "Our DFT code, r²SCAN relaxation, 2 runs (8 atoms): 10 s (720 k-points, 4 steps) and 12 s (288 k-points, 6 steps) on 16 vCPUs (Intel Xeon).", "Our DFT code, r²SCAN single point with band energies (8 atoms, 320 k-points, bands at 286 k-points): 11 s on 16 vCPUs (Intel Xeon).", "Our DFT code, r²SCAN single point with density of states (8 atoms, 135 k-points, 1,080-point k-mesh for the density of states): 27 s on 4 vCPUs (Intel Xeon).", "Our DFT code, r²SCAN+SOC single point with density of states (8 atoms, 135 k-points, 1,080-point k-mesh for the density of states): 25 s on 16 vCPUs (Intel Xeon).", "Together these used 37 vCPU-minutes."]}}